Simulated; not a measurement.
{"step": "CH3CHCH* → CH3CCH* + H*", "face": "CsCl-type RuSi(110)", "about": "Part of a network of reactions for the thermal atomic layer deposition of RuSi on itself. The slab was cut from the crystal at rev-vdW-DF2's lattice (a = 2.931 Å), and is 6.3 Å thick, with its lowest 50% of atoms held and Ru and Si outermost. In rev-vdW-DF2 it had the lowest surface energy of 8 endings of 5 low-index faces that aren't polar, each in its smallest cell, at chemical potentials midway between those of the film's equilibria with its two neighbouring solids. In rev-vdW-DF2's tests of this slab with Cl, CO and an adatom, a finer k-mesh than the energies' moved an energy of adsorption by up to 0.03 eV (1.5%), a wider cell (where the site was the same) by 0.02 eV (1.1%), and more held layers by 0.04 eV (2.2%), where the percentages are of those energies' mean size. The film is taken to be this form of the crystal, though it may grow in another, or be amorphous.", "method": "Plane-wave PAW DFT in our DFT code. rev-vdW-DF2 made the structures and vibrations, from starts that learned potentials proposed, and r²SCAN+rVV10, optB88-vdW and RPBE are single points on those structures. optB88-vdW is close kin to rev-vdW-DF2, so their agreement shows little, and RPBE has no dispersion, so it binds large fragments too weakly. A star marks what is adsorbed. Each fragment is alone in its cell on a clean face, where a film that grows is crowded and rough. Energies are electronic, with no zero-point energy unless they say so. The slab is Ru32Si32, with its lowest 32 atoms held, in a cell of 0.97 nm² by 22.5 Å, with a dipole correction. Its k-mesh is 2×2 shifted for structures and 3×3 for energies, which are extrapolated from a Gaussian smearing of 0.2 eV. Each energy had a search for lower electronic states. rev-vdW-DF2's also tested for a magnet, and the other methods have spin only where it found one. Wavenumbers are with the slab held still, so by the reduced mass the stretch of a bond to one of its atoms is too low, by up to about half where that atom is much the lighter. Reactants and products are each at their lowest found, and apart, from runs that aren't among those timed here. Atoms count as bonded within 1.22 times the sum of their covalent radii plus 0.1 Å, and hollows of different stacking aren't told apart.", "search": "The learned potential PET-MAD began 18 scans and 40 guesses with the bonds half made, and refined the lowest, which it also tried at 24 other places. Another learned potential climbed from 32 copies of the lowest tops. DFT tried 2 of the lowest paths, and a lower one may exist. Moves between sites and conformers are taken to be faster than the step. One calculator jumped between all these structures, which is the likely cause of any warning on its trajectory's energy.", "known_errors": ["Against 15 barriers of small molecules on Ru, Rh, Ir and NiAl, derived from measurements (three are those of functionals that match molecular beams, one of them RPBE), the mean absolute error was 0.41 eV (46% of the mean size) in rev-vdW-DF2, 0.50 (55%) in r²SCAN+rVV10, 0.35 (39%) in optB88-vdW and 0.16 (18%) in RPBE. On average rev-vdW-DF2 put the 7 from the gas 0.56 eV (77%) too low, the 5 splittings on the surface 0.29 eV (31%) too low and the 3 recombinations 0.28 eV (22%) too high. In rev-vdW-DF2, 29 differences between them of over 0.2 eV (0.87 on average) were 58% off, and 86% had the right sign. So rev-vdW-DF2 missed our pass mark (0.2 eV and 25%, with differences under 50% off and 85% right in sign). RPBE met it. Trends between faces are barely tested. No measured case had a halogen, a precursor or a large ligand, or was on Mo or a silicide.", "A random 162 steps were searched again on PET-MAD alone, about three times as hard and from another seed. In rev-vdW-DF2 its top was over 0.1 eV lower (about 14% of a typical barrier) in 24, and that much higher in 11. Only 10 of the lower ones were converged saddles that lead to the products, and those were at most 0.5 eV lower.", "As a test of the program alone, VASP made r²SCAN+rVV10 single points on the same structures for 1099 steps of smaller fragments without spin. Its barriers differed from our DFT code's by a mean 0.004 eV (0.6% of their mean size), and by at most 0.03."], "outcome": "The top is a saddle that was converged on DFT's forces, with a negative curvature along its mode. DFT relaxations from its two sides gave the structures before and after it. Those could stop at 0.05 eV/Å, so either may be a shelf and no true minimum.", "top_above_the_reactants_eV": {"rev-vdW-DF2": 0.81, "r²SCAN+rVV10": 0.89, "optB88-vdW": 0.84, "RPBE": 0.84, "range": "0.08 eV, 9% of their mean size (0.08 eV without RPBE)"}, "reaction_energy_eV": {"rev-vdW-DF2": 0.48, "r²SCAN+rVV10": 0.57, "optB88-vdW": 0.47, "RPBE": 0.5, "range": "0.10 eV, 20% of their mean size (0.10 eV without RPBE)", "signs": "agree"}, "rates": {"about": "By transition-state theory, at kT/h over the highest in free energy of the top and the two sides, with no tunnelling, diffusion or count of equivalent paths. Where two fragments meet, a constant is per site, and is to be multiplied by both coverages. The adsorbate's atoms vibrate harmonically on a rigid slab, with imaginary modes and those under 50 cm⁻¹ raised to that, which understates the entropy of what is loosely bound.", "°C": [200, 300, 400], "forward": {"rev-vdW-DF2_zero_point_change_to_the_top_eV": -0.12, "rev-vdW-DF2_prefactor_over_the_top_at_300_°C_per_s": "8.0e+12", "log10_rate_constant_per_s": {"rev-vdW-DF2": [5.5, 6.9, 7.8], "r²SCAN+rVV10": [4.6, 6.1, 7.2], "optB88-vdW": [5.1, 6.6, 7.6], "RPBE": [5.2, 6.6, 7.6], "range": [0.9, 0.8, 0.6], "range_without_RPBE": [0.9, 0.8, 0.6]}}, "backward": {"rev-vdW-DF2_zero_point_change_to_the_top_eV": 0.01, "rev-vdW-DF2_prefactor_over_the_top_at_300_°C_per_s": "3.1e+12", "log10_rate_constant_per_s": {"rev-vdW-DF2": [8.9, 9.5, 10.0], "r²SCAN+rVV10": [9.0, 9.6, 10.0], "optB88-vdW": [8.5, 9.2, 9.7], "RPBE": [8.8, 9.5, 9.9], "range": [0.5, 0.4, 0.3], "range_without_RPBE": [0.5, 0.4, 0.3]}}}, "in_rev-vdW-DF2": {"apart": {"CH3CHCH*": "C to 2 Ru and 1 Si; H to 1 Ru; C to 1 Ru", "CH3CCH*": "C to 1 Ru and 1 Si; C to 2 Ru", "H*": "H to 1 Ru"}, "along_the_path": {"before": {"eV_against_the_top_on_the_structures_mesh": -0.46, "parting_C3–H4_Å": 1.1, "bonded": "C to 1 Ru and 1 Si; C to 1 Ru"}, "top": {"eV_against_the_top_on_the_structures_mesh": 0.0, "parting_C3–H4_Å": 1.6, "bonded": "C to 1 Ru and 1 Si; C to 2 Ru; H to 1 Ru"}, "after": {"eV_against_the_top_on_the_structures_mesh": -0.14, "parting_C3–H4_Å": 2.32, "bonded": "C to 1 Ru and 1 Si; C to 2 Ru; H to 1 Ru"}}, "at_the_top": {"bonds_to_the_slab_Å": {"C1–Si(s)": [1.87], "C1–Ru(s)": [2.27], "C3–Ru(s)": [2.12, 2.33], "H4–Ru(s)": [1.65]}, "own_bonds_Å": {"C1–H2": 1.1, "C1–C3": 1.4, "C3–C5": 1.51, "C5–H6": 1.1, "C5–H7": 1.1, "C5–H8": 1.1}, "bader_charge_e": -0.94, "bader_charges_e": {"C1": -0.81, "H2": 0.04, "C3": -0.22, "H4": -0.04, "C5": 0.04, "H6": 0.01, "H7": 0.02, "H8": 0.02}, "work_function_eV": {"clean": 5.14, "with_it": 4.53}, "d_band_centre_of_the_bonded_atoms_when_clean_eV": -1.33, "largest_move_of_a_slab_atom_Å": 0.28, "wavenumbers_cm-1": "613i 114 179 187 286 324 413 475 514 652 814 949 994 1019 1146 1352 1353 1413 1430 1886 2921 2983 2987 3011", "structure_Å": "C1 0.00 0.00 1.56; H2 -0.68 -0.37 2.35; C3 1.39 -0.11 1.69; H4 2.12 1.31 1.57; C5 2.03 -0.66 2.94; H6 3.03 -1.08 2.75; H7 1.40 -1.45 3.37; H8 2.14 0.14 3.68; Si(s) -0.60 0.98 0.09; Ru(s) 0.65 -1.46 -0.06; Ru(s) 2.37 0.77 0.03"}}, "run_times": ["a search for a fragment's poses with the learned potential PET-MAD (72 atoms): 534 s on 16 vCPUs (AMD EPYC).", "a search for a step's saddles with the learned potential PET-MAD (72 atoms): 379 s on 16 vCPUs (AMD EPYC).", "rev-vdW-DF2 search for a saddle and its ends in our DFT code, with the learned potential PET-MAD choosing the steps (72 atoms): 350 s on 16 vCPUs (AMD EPYC).", "rev-vdW-DF2 relaxation of a slab in our DFT code (64 atoms): 22 s on 16 vCPUs (AMD EPYC).", "rev-vdW-DF2 single point on a slab in our DFT code, with a search for lower electronic states, 3 runs (64 to 72 atoms): 13 to 132 s each on 16 vCPUs (AMD EPYC).", "r²SCAN+rVV10 single point on a slab in our DFT code, with a search for lower electronic states, 2 runs (64 to 72 atoms): 57 to 67 s each on 16 vCPUs (AMD EPYC).", "optB88-vdW single point on a slab in our DFT code, with a search for lower electronic states, 2 runs (64 to 72 atoms): 25 to 28 s each on 16 vCPUs (AMD EPYC).", "RPBE single point on a slab in our DFT code, with a search for lower electronic states, 2 runs (64 to 72 atoms): 15 to 22 s each on 16 vCPUs (AMD EPYC).", "searches for saddles and their ends with a learned potential, and not DFT (72 atoms): 22 s on one shared H100.", "rev-vdW-DF2 force constants of an adsorbate by finite differences in our DFT code, 2 runs (72 atoms): 228 to 284 s each on 16 vCPUs (AMD EPYC)."]}